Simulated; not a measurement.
{"formula": "InV4Se8", "space_group": "R-3m", "property": "relaxed structure and formation energy", "method": {"name": "r²SCAN", "program": "dft", "known_error": "On magnetic metals in our tests, it missed measured formation enthalpies by 0.08 eV per atom and volumes by 2% on average. Its competing phases and elements may have used any of our builds. Put on one zero, their energies agreed within 0.13 meV per atom in nine of ten, but about one magnetic run in fifty ended in another state."}, "notes": ["A learned potential took the relaxation's first steps, and DFT finished it. No distortion of lower symmetry was looked for, except any that an order of spins or orbitals brings, so the crystal may be unstable against one.", "The hull is built from a list of measured and predicted phases of these elements, in the same method. Most of those were relaxed by a learned potential and then loosely by DFT, which in a few left the potential's cell as it was.", "In our tests the cohesive energies of 22 transition metals missed by 0.4 eV per atom on average, and a compound carries its elements' errors in proportion.", "The states at the Fermi level are averaged over about 0.1 eV.", "A label such as V1 counts that element's sites, in the structure's order.", "The formation energy is relative to tetragonal In, bcc V and trigonal Se.", "Without a U, r²SCAN can turn an insulating sulfide or selenide with moments into a metal, as r²SCAN did GaV₄S₈ in our tests, though most such metals had no gap in HSE06 either.", "r²SCAN can give a metal moments that are too large, or that the real one lacks, and can choose the wrong order."], "caution": "Some of these results are doubtful; see the notes after them.", "structure": {"cell": {"a": 7.182, "c": 19.974}, "sites": [["In", "3a", 0, 0, 0], ["V", "3b", 0, 0, 0.5], ["V", "9d", 0.5, 0, 0.5], ["Se", "6c", 0, 0, 0.2404], ["Se", "18h", 0.1673, 0.8327, 0.5741]], "relaxed_in": "r²SCAN", "before_relaxation": {"source": "a calculated one from the Alexandria database", "space_group": "R-3m", "cell": {"a": 6.753, "c": 24.072}, "sites": [["In", "3a", 0, 0, 0], ["V", "3b", 0, 0, 0.5], ["V", "9d", 0.5, 0, 0.5], ["Se", "6c", 0, 0, 0.232], ["Se", "18h", 0.1665, 0.8335, 0.5651]]}}, "values": {"formation_energy_eV_per_atom": -0.831, "energy_above_hull_meV_per_atom": 94, "cohesive_energy_eV_per_atom": 4.01, "band_gap_eV": 0.0, "states_at_fermi_level_per_eV_per_atom": 0.4, "unenhanced_sommerfeld_coefficient_mJ_per_K2_per_mol_of_atoms": 0.95, "density_g_per_cm3": 5.31, "volume_Å3_per_atom": 22.88, "magnetic_order": "antiferromagnetic", "kind_of_order_is_decided_in_this_method": true, "net_moment_μB_per_formula_unit": 0.0, "dimensions_of_bonding": 3, "is_polar": false, "nearest_neighbours_Å": {"V–Se": 2.54, "In–Se": 2.77}, "neighbours": {"In": "6 Se at 2.77 Å [InSe₆ octahedron, angles 80 to 100°]", "V1": "6 Se at 2.55 Å [VSe₆ octahedron]", "V2": "6 Se at 2.54 Å [VSe₆ octahedron]", "Se1": "3 V at 2.54 Å", "Se2": "3 V (2 at 2.54 and 1 at 2.55 Å) and 1 In at 2.77 Å"}, "shortest_distances_of_other_pairs_Å": {"V–V": 3.59, "In–V": 3.92}, "lowest_mixture_of_other_formulas": [{"formula": "V5Se8", "space_group": "C2/m", "share_of_atoms": 0.793, "formation_energy_eV_per_atom": -0.98, "structure_is_from": "the Materials Project"}, {"formula": "In2Se3", "space_group": "P6_1", "share_of_atoms": 0.192, "formation_energy_eV_per_atom": -0.692, "structure_is_from": "the Materials Project"}, {"formula": "V2Se9", "space_group": "C2/c", "share_of_atoms": 0.015, "formation_energy_eV_per_atom": -0.478, "structure_is_from": "the Materials Project"}], "energy_above_that_mixture_meV_per_atom": 86}, "notes_on_the_results": {"notes": ["The crystal's relaxation moved far from the starting structure.", "Through its 6 Se, In shares edges with 6 V, and corners with 6 V. Through its 6 Se, V1 shares edges with 6 V, and corners with 6 In. Through its 6 Se, V2 shares edges with 2 In and 6 V.", "The crystal lies 94 meV per atom above another structure of this formula, one built by analogy with a form of GaV₄Se₈, in space group Imm2. That structure has a formation energy of −0.925 eV per atom and 22.3 Å³ per atom, and is listed with 13 atoms in its primitive cell. On its own mesh of k-points, that structure's gap is 0.5 eV in r²SCAN (a full calculation may find another magnetic order, and a gap that differs by about 1 eV)."]}, "run_times": {"relaxation_and_ground_state": ["The learned potential PET-OMat, first guess at the structure, which DFT may not use (13 atoms): 7 s on 4 vCPUs (Intel Xeon).", "r²SCAN single point, 6 runs (13 atoms): from 14 s (5×5×5 k-mesh, light settings) to 27 s (128 k-points, spin-polarised, light settings) on 4 vCPUs (Intel Xeon), summing to 2.3 min.", "r²SCAN single point, 12 runs (spin-polarised): from 8 s (13 atoms, 5×5×5 k-mesh, light settings) to 59 s (13 atoms, 336 k-points) on 16 vCPUs, summing to 5.6 min.", "r²SCAN relaxation, 5 runs (spin-polarised): from 31 s (13 atoms, 162 k-points, 4 steps) to 77 s (26 atoms, 200 k-points, 5 steps) on 16 vCPUs (Intel Xeon), summing to 4.5 min.", "r²SCAN single point, 2 runs (26 atoms, spin-polarised): 32 s (64 k-points, light settings) and 85 s (200 k-points) on 16 vCPUs (Intel Xeon).", "r²SCAN single point (13 atoms, 128 k-points, spin-polarised, light settings): 70 s on 4 vCPUs (Intel Xeon).", "r²SCAN single point with band energies (26 atoms, 200 k-points, bands at 50 k-points, spin-polarised): 2.2 min on 16 vCPUs (Intel Xeon).", "Together these used 4.1 vCPU-hours."]}}